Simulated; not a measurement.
{"formula": "SrTaON2", "space_group": "C2/m", "property": "band gap", "method": {"name": "HSE06, without phonons or spin–orbit coupling, but for the values that name the coupling", "program": "dft", "known_error": "In our tests on 25 oxides of early transition metals to which it gave 2 to 4 eV, HSE06 missed the measured gap, mostly an edge of absorption, by 0.4 eV on average, and was usually too wide."}, "notes": ["The change that spin–orbit coupling makes to the gap is from HSE06 made self-consistent with it.", "Coordinates of k are in the reciprocal axes of the conventional cell."], "structure": {"cell": {"a": 15.032, "b": 3.654, "c": 6.086, "beta": 107.85}, "sites": [["Sr", "4i", 0.0824, 0, 0.2944], ["Ta", "4i", 0.3416, 0, 0.1009], ["O", "4i", 0.3798, 0, 0.4242], ["N", "4i", 0.1947, 0, 0.0484], ["N", "4i", 0.463, 0, 0.0422]], "relaxed_in": "r²SCAN", "starting_structure": "a calculated one from the Open Quantum Materials Database"}, "values": {"band_gap_eV": 2.97, "gap_type": "indirect", "valence_top_at": "Γ", "conduction_bottom_at": "zone-boundary point k = (1, 0, 0)", "least_direct_gap_eV": 3.13, "least_direct_gap_at": "zone-boundary point k = (1, 0, 0)", "band_gap_with_spin_orbit_eV": 2.97, "least_direct_gap_with_spin_orbit_eV": 3.13}, "ground_state": {"method": "r²SCAN", "program": "dft", "energy_above_hull_meV_per_atom": 95, "band_gap_eV": 2.32, "band_gap_with_spin_orbit_eV": 2.31, "magnetic_order": "none"}, "run_times": {"this_property": ["HSE06 single point with band energies, 2 runs (10 atoms): 8 s (30 k-points, bands at 1 k-point) and 16 s (80 k-points, bands at 7 k-points) on 16 vCPUs (AMD EPYC).", "HSE06+SOC single point with band energies (10 atoms, 30 k-points, bands at 1 k-point): 39 s on 16 vCPUs (AMD EPYC).", "Together these used 17 vCPU-minutes."]}}